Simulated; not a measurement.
{"formula": "Sr2Ti7O16", "space_group": "R-3", "property": "lattice thermal conductivity", "of": {"temperature_K": 300}, "method": {"name": "the phonons' Boltzmann equation with three-phonon, four-phonon and isotope scattering, and wave-like tunnelling between branches, on forces from r²SCAN", "program": "The DFT code, phono3py 4.13 and FourPhonon 1.3, with our own scripts for the force constants", "known_error": "In our test of r²SCAN near 300 K on 7 crystals with such strongly damped phonons, it was typically a factor of 1.4 from the measured value, and mostly too low."}, "notes": ["The crystal is taken as perfectly ordered, and any mixing of its elements on one kind of site, as in a solid solution, would usually lower the conductivity, and greatly if their masses differ widely.", "The conductivity is a mean over directions, for the perfect lattice as it is at 0 K, whether or not that survives to this temperature.", "The force constants were fitted to the forces in 56 randomly displaced supercells, with Born charges found by perturbation theory with r²SCAN.", "The strongest bonds set the cubic forces' share, which says little of a loosely held atom.", "The carriers' medians are weighted by the heat that each mode carries, and that of the free path needn't be the product of the other two. These medians follow whichever modes still carry the heat, so more scattering can raise them.", "Branches are counted from the lowest at each wavevector.", "The phonons' mesh has 225 wavevectors, and a listed mode's share of the heat is that of all its equivalent wavevectors together. The modes nearest Γ also stand for the longer waves that the mesh misses, so their shares, and those of the lowest frequencies, depend on the mesh.", "Tunnelling between branches is in the conductivity, and is left out of the shares of the heat and of the medians.", "The grains' walls are taken to scatter every phonon. The values by axis within one grain have the bulk crystal's tunnelling.", "An element's sites are numbered in the order in which the structure lists them.", "Wavevectors q are in the reciprocal axes of the conventional cell.", "The remaining notes are on the crystal's structure and ground state.", "The gap in r²SCAN is typically 20 to 30% too narrow, by our tests."], "caution": "Some of these results are doubtful; see the notes after them.", "structure": {"cell": {"a": 6.094, "c": 25.025}, "sites": [["Sr", "6c", 0, 0, 0.3333], ["Ti", "3a", 0, 0, 0], ["Ti", "18f", 0.0007, 0.3731, 0.8831], ["O", "6c", 0, 0, 0.2323], ["O", "6c", 0, 0, 0.4322], ["O", "18f", 0.0059, 0.2699, 0.9551], ["O", "18f", 0.0171, 0.2837, 0.1373]], "relaxed_in": "r²SCAN", "starting_structure": "a guess, made by putting other elements into a known structure and scaling its cell"}, "values": {"conductivity_W_per_m_K": 2.4, "conductivity_by_axis_W_per_m_K": {"a": 2.1, "b": 2.1, "c": 2.9}, "isotopically_pure_conductivity_W_per_m_K": 2.4, "conductivity_in_100_nm_grains_W_per_m_K": 2.3, "conductivity_by_axis_within_one_100_nm_grain_W_per_m_K": {"a": 2.1, "b": 2.1, "c": 2.6}, "frequency_below_which_heat_is_carried_in_100_nm_grains_cm-1": {"50%": 92, "90%": 353}, "percent_of_heat_by_the_lowest_three_branches_in_100_nm_grains": 58, "lattice_thermal_diffusivity_mm2_per_s": 0.81, "isochoric_heat_capacity_MJ_per_m3_K": 2.9, "heat_carriers": {"median_free_path_nm": 5.2, "median_speed_km_per_s": 3.8, "median_lifetime_ps": 1.7, "percent_of_heat_capacity_that_carries_half_the_heat": 0.75}, "frequency_below_which_heat_is_carried_cm-1": {"50%": 82, "90%": 341}, "percent_of_heat_by_frequency_cm-1": {"0 to 50": 19, "50 to 100": 38, "100 to 150": 15, "150 to 200": 6, "200 to 250": 5, "250 to 300": 4, "300 to 350": 3, "350 to 400": 2, "400 to 450": 2, "over 450": 5}, "percent_of_heat_by_branch": {"1": 20, "2": 29, "3": 12, "4": 5, "5": 2, "6": 1, "7 to 75": 31}, "modes_that_carry_the_most_heat": [{"branch": 3, "at": "q = (0, 0, 1/3)", "equivalent_wavevectors": 2, "frequency_cm-1": 41, "speed_km_per_s": 9.0, "lifetime_ps": 12, "percent_of_heat": 7.0}, {"branch": 2, "at": "q = (0, 1/5, 1/3)", "equivalent_wavevectors": 6, "frequency_cm-1": 62, "speed_km_per_s": 4.2, "lifetime_ps": 3.2, "percent_of_heat": 3.9}, {"branch": 2, "at": "q = (1/5, 0, 0)", "equivalent_wavevectors": 6, "frequency_cm-1": 61, "speed_km_per_s": 4.1, "lifetime_ps": 2.7, "percent_of_heat": 3.5}, {"branch": 2, "at": "q = (1/5, 0, 1/3)", "equivalent_wavevectors": 6, "frequency_cm-1": 61, "speed_km_per_s": 4.1, "lifetime_ps": 3.0, "percent_of_heat": 3.5}, {"branch": 1, "at": "q = (0, 0, 1/3)", "equivalent_wavevectors": 2, "frequency_cm-1": 21, "speed_km_per_s": 4.8, "lifetime_ps": 20, "percent_of_heat": 3.1}, {"branch": 2, "at": "q = (0, 0, 1/3)", "equivalent_wavevectors": 2, "frequency_cm-1": 21, "speed_km_per_s": 4.8, "lifetime_ps": 20, "percent_of_heat": 3.1}, {"branch": 2, "at": "q = (1/5, 0, 2/3)", "equivalent_wavevectors": 6, "frequency_cm-1": 68, "speed_km_per_s": 4.0, "lifetime_ps": 3.5, "percent_of_heat": 3.0}, {"branch": 3, "at": "q = (0, 0, 2/3)", "equivalent_wavevectors": 2, "frequency_cm-1": 80, "speed_km_per_s": 8.4, "lifetime_ps": 4.6, "percent_of_heat": 2.9}], "heat_capacity_weighted_anharmonic_linewidth_percent_of_frequency": 6.0, "cubic_forces_at_classical_thermal_displacements_percent_of_harmonic": 13, "four_phonon_percent_of_heat_carrying_phonons_scattering": 14, "tunnelling_percent_of_conductivity": 51}, "ground_state": {"method": "r²SCAN", "program": "dft", "energy_above_hull_meV_per_atom": 69, "magnetic_order": "none"}, "notes_on_the_results": {"notes": ["The conductivity would be 13% higher without four-phonon scattering, and unchanged in the relaxation-time approximation.", "Tunnelling isn't calculated again for the mean values without four-phonon scattering, with one isotope of each element and in grains, but is held at 1.2 W/(m K).", "By the fitted force constants, the lowest optical mode at Γ is 86 cm⁻¹, with 68% of its kinetic energy on Ti (35% on Ti2 and 34% on Ti1), 18% on O and 14% on Sr; and the lowest mode of the waves that double the cell, at q = (0, 0, 3/2), is 83 cm⁻¹, moving the atoms mostly perpendicular to c, with 50% of its kinetic energy on Sr, 39% on Ti (21% on Ti1 and 17% on Ti2) and 11% on O.", "At 300 K its phonons are strongly damped. Heat then also shifts their frequencies, which is left out, and can change the value by a third or more.", "A separate calculation of its harmonic spectrum, by frozen waves, found no imaginary mode at its own wavevectors."]}, "run_times": {"this_property": ["Drawing of randomly displaced supercells: 3 s on 4 vCPUs (AMD EPYC).", "r²SCAN single point, 54 runs: from 12 s (125 atoms, 2 k-points) to 49 s (125 atoms, 2×2×2 k-mesh) on 16 vCPUs (AMD EPYC), summing to 19 min.", "r²SCAN single point, 6 runs: from 27 s to 34 s (both of those: 75 atoms, 4 k-points) on 4 vCPUs (AMD EPYC), summing to 3.1 min.", "r²SCAN DFPT permittivity and Born charges with their ground state (25 atoms, 49 k-points, further k-points of its own for the field's response): 17 s on 16 vCPUs (AMD EPYC).", "phono3py and FourPhonon, phonon Boltzmann transport with three-phonon scattering and randomly sampled four-phonon processes, after a fit of force constants to given forces (25 atoms, 225 three-phonon q-points): 4.8 min on 16 vCPUs (Intel Xeon).", "Together these used 6.7 vCPU-hours."]}}